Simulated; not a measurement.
{"step": "Si–H + HCl → Si–Cl + H₂", "site": "a dangling bond on Si, backed by three C", "place": "0.8 Å into the 4H-SiC from interface 1, the Si face, (0001), of 4H-SiC under SiO₂", "stack": "SiO₂ on the polar faces of 4H-SiC", "series": ["a molecule that takes the H off one passivated site (at H183, a dangling bond on Si, backed by three C) in a stack of SiO₂ on the polar faces of 4H-SiC, by the molecule", "the step X–H + HCl → X–Cl + H₂ (X is the site's own atom), at the dangling bonds in a stack of SiO₂ on the polar faces of 4H-SiC"], "model": "The clean cell has 282 atoms and is 11.1 × 11.1 Å in the plane. It repeats 15 Å of 4H-SiC and 11 Å of amorphous SiO₂, with no vacuum. In the plane the 4H-SiC has r²SCAN's lattice constant (a = 3.078 Å). The film is one small, fully bonded network of about 2.2 g/cm³, which stands in for the glass. Interface 1 has 11 Si–O bonds to the film, with one C adatom on three Si. Interface 2 has eight C–Si and three C–O bonds to the film. The cell is one of 48 networks that were annealed by switching bonds under a model of springs, with eight H atoms on chosen sorts of site. The learned potential PET-MAD relaxed the lowest, and r²SCAN chose among eight for a low energy, a clean gap, a small field in the channel and a usual density. The cell was aged until 47 anneals and pushes with PET-MAD proposed nothing that r²SCAN put 0.01 eV lower. r²SCAN then relaxed its atoms and its period. A real interface has many local structures, and this is only one.", "method": "Plane-wave PAW DFT in our DFT code, with waves that fade out about a cutoff of 510 eV and end at 561, the one k-point (¼, ¼, ¼) and 0.01 eV of Gaussian smearing. A model of springs sketched routes for this step, with its possible partners and the sides from which they meet. PET-MAD and another learned potential followed those, and proposed 2 routes. The meta-GGA r²SCAN took a single point at each one's top, and relaxed the ends of each, with all atoms free in a fixed lattice. It ran a climbing-image nudged elastic band of five inner images on 2 of them, and the one with about the lowest top is given, with a preference for the named bonds and for low ends. The screened hybrid HSE06 then relaxed that route's ends and band again. The values in the double range-separated hybrid HISS are single points on HSE06's structures. The values in r²SCAN+rVV10 and the GGA RPBE are single points on r²SCAN's structures. The periodic images of each stage's fitted dipole are removed by this study's own model of layered dielectrics. Every functional's start, top and end were solved with a search for lower electronic states. This is one step at one site of one model, and another mechanism can be lower. The energies have no vibrations, tunnelling or temperature.", "known_errors": "Against 10 measured activation energies of H₂'s reaction with dangling bonds and of the H's loss, with zero-point terms, HSE06 was 0.35 eV off on average (16% of their size). That missed our marks, but beat predicting no change between like cases. The others' mean misses were: HISS 0.36 eV (17%), r²SCAN 0.39 eV (18%). At the Si and Ge of a channel, its barriers counted from H₂ in the gas were on average 0.33 eV too low (21%), and its energies to free an H atom 0.48 eV too high (18%). Some of the measured barriers count from H₂ dissolved in the oxide, which could move that first error by 0.1 eV (6%) either way. Those are all in Si, SiGe, SiC or SiO₂, and no other material's, passivant's or step's energy was checked. In 162 cases drawn at random, a wider search from another seed found a top over 0.1 eV lower in r²SCAN for 11, by up to 1.05 eV (65% of its barrier). In 124 cases, VASP's r²SCAN barrier on the same structures differed by 0.01 eV on average (0.9%). A site alone was relaxed once from the clean stack's structure, with no search for lower forms. ", "conventions": "The reaction energy is the end's less the start's. Each is this route's own local minimum, with the reactants or the products side by side, and their lowest form can lie well under it. Atoms keep their numbers in the clean stack, but for added ones and the site's own H, which follow those, and z runs across the layers. Each near atom is given in one periodic image, so a bond may cross the cell's edge. An IAO charge is an atom's charge in our DFT code's intrinsic atomic orbitals.", "bonds_in_HSE06": {"broken": ["Si171–H283", "Cl284–H285"], "formed": ["Si171–Cl284", "H283–H285"]}, "barrier_eV": {"HSE06": 1.55, "HISS": 1.71, "r²SCAN": 1.43, "r²SCAN+rVV10": 1.39, "RPBE": 1.29}, "reverse_barrier_eV": {"HSE06": 1.28, "HISS": 1.4, "r²SCAN": 1.22, "r²SCAN+rVV10": 1.21, "RPBE": 1.11}, "reaction_energy_eV": {"HSE06": 0.27, "HISS": 0.31, "r²SCAN": 0.2, "r²SCAN+rVV10": 0.19, "RPBE": 0.19}, "eV over the neutral passivated site alone and HCl in the gas": {"start": {"HSE06": 0.66, "HISS": 0.55, "r²SCAN": 0.44, "r²SCAN+rVV10": 0.12, "RPBE": 1.31}, "top": {"HSE06": 2.21, "HISS": 2.26, "r²SCAN": 1.86, "r²SCAN+rVV10": 1.51, "RPBE": 2.61}, "end": {"HSE06": 0.93, "HISS": 0.86, "r²SCAN": 0.64, "r²SCAN+rVV10": 0.3, "RPBE": 1.5}}, "eV over the neutral passivated site alone and H₂ in the gas": {"start": {"HSE06": -0.12, "HISS": -0.19, "r²SCAN": -0.13, "r²SCAN+rVV10": -0.22, "RPBE": 0.16}, "top": {"HSE06": 1.43, "HISS": 1.51, "r²SCAN": 1.3, "r²SCAN+rVV10": 1.18, "RPBE": 1.46}, "end": {"HSE06": 0.15, "HISS": 0.12, "r²SCAN": 0.07, "r²SCAN+rVV10": -0.03, "RPBE": 0.35}}, "reaction_energy_between_the_separated_parts_eV": {"HSE06": 0.78, "HISS": 0.74, "r²SCAN": 0.57, "r²SCAN+rVV10": 0.33, "RPBE": 1.15}, "agreement_of_the_functionals": {"spread_of_the_barrier": "0.42 eV, or 27% of HSE06's barrier", "all_give_the_reaction_energy_one_sign": true}, "paths": {"HSE06": {"distance_along_it_angstrom": [0.0, 1.25, 3.4, 5.25, 6.81, 8.38, 9.47], "uncorrected_energy_eV": [0.0, 0.31, 1.56, 1.29, 0.72, 0.33, 0.27], "lengths_angstrom": {"Si171–H283": [1.45, 1.47, 3.07, 4.22, 4.37, 4.79, 5.06], "Si171–Cl284": [3.7, 3.58, 3.35, 3.21, 2.16, 2.05, 2.06], "H283–H285": [2.42, 1.43, 0.74, 0.74, 0.74, 0.74, 0.74], "Cl284–H285": [1.32, 1.3, 2.37, 2.6, 2.7, 3.06, 3.66]}}, "r²SCAN": {"distance_along_it_angstrom": [0.0, 1.33, 2.61, 4.01, 6.24, 7.94, 9.83], "uncorrected_energy_eV": [0.0, 0.31, 1.13, 1.43, 1.11, 0.82, 0.2], "lengths_angstrom": {"Si171–H283": [1.45, 1.48, 1.89, 3.04, 4.33, 4.62, 5.02], "Si171–Cl284": [3.7, 3.59, 3.32, 3.38, 3.24, 2.47, 2.06], "H283–H285": [2.44, 1.38, 0.8, 0.74, 0.74, 0.74, 0.74], "Cl284–H285": [1.32, 1.31, 2.05, 2.38, 2.73, 3.29, 3.65]}}}, "hydrogen's_vibrations_in_r²SCAN": {"moving_atoms_with_all_others_held": ["H283", "H285"], "harmonic_modes_per_cm": {"start": [583, 745, 779, 881, 2261, 2375], "top": ["267i", 448, 510, 595, 735, 4429], "end": [130, 268, 303, 323, 373, 4451]}, "zero_point_energy_to_add_eV": {"barrier": {"H": -0.056, "D": -0.04}, "reverse_barrier": {"H": 0.054, "D": 0.038}, "reaction_energy": {"H": -0.11, "D": -0.078}}}, "rates": {"about": "Estimates as (kT/h) exp(−barrier/kT), with any zero-point term above, and with no entropy or tunnelling. They are for atoms that already lie as at that end, so the supply of a reactant isn't in them. A barrier under 0.15 eV has none, nor has a path with no top between its ends, or an end that is held or that lies over a dip. The isotope ratio is from the harmonic partition functions of the modes above. An error of 0.1 eV is a factor of 18 at 125 °C, and of 6 at 400 °C.", "forward at 125 °C": {"log10_per_second": {"HSE06": -6.0, "HISS": -8.0, "r²SCAN": -4.5, "r²SCAN+rVV10": -4.0, "RPBE": -2.7}, "spread_in_decades": 5.3, "rate_over_that_with_D_for_every_moving_H": 1.4}, "forward at 400 °C": {"log10_per_second": {"HSE06": 2.0, "HISS": 0.8, "r²SCAN": 2.9, "r²SCAN+rVV10": 3.2, "RPBE": 3.9}, "spread_in_decades": 3.1, "rate_over_that_with_D_for_every_moving_H": 1.2}, "reverse at 125 °C": {"log10_per_second": {"HSE06": -4.0, "HISS": -5.5, "r²SCAN": -3.2, "r²SCAN+rVV10": -3.1, "RPBE": -1.8}, "spread_in_decades": 3.7, "rate_over_that_with_D_for_every_moving_H": 1.1}, "reverse at 400 °C": {"log10_per_second": {"HSE06": 3.2, "HISS": 2.3, "r²SCAN": 3.6, "r²SCAN+rVV10": 3.7, "RPBE": 4.4}, "spread_in_decades": 2.1, "rate_over_that_with_D_for_every_moving_H": 1.3}}, "electrons_in_HSE06": {"gap of 4H-SiC, eV": 3.13, "start": {"iao_charges": {"H283": -0.11, "Cl284": -0.2, "H285": 0.24, "Si171": 0.9}}, "top": {"iao_charges": {"H283": -0.01, "Cl284": -0.37, "H285": 0.0, "Si171": 1.19}, "localised orbitals over the valence edge of 4H-SiC": [{"eV": 2.62, "spin": "both", "filling": 0.0, "largest_shares": {"Si171": 0.38}}]}, "end": {"iao_charges": {"H283": -0.01, "Cl284": -0.22, "H285": 0.01, "Si171": 1.07}}}, "ends_in_HSE06": {"start": [{"atom": "H283", "bonds_angstrom": {"Si171": 1.455}}, {"atom": "Cl284", "bonds_angstrom": {"H285": 1.317}}, {"atom": "H285", "bonds_angstrom": {"Cl284": 1.317}}, {"atom": "Si171", "bonds_angstrom": {"H283": 1.455, "C156": 1.883, "C153": 1.894, "C155": 1.9}, "bond_angles_degrees": [104.6, 106.2, 109.2, 112.0, 112.3, 112.5]}], "end": [{"atom": "H283", "bonds_angstrom": {"H285": 0.741}}, {"atom": "Cl284", "bonds_angstrom": {"Si171": 2.056}}, {"atom": "H285", "bonds_angstrom": {"H283": 0.741}}, {"atom": "Si171", "bonds_angstrom": {"C156": 1.87, "C153": 1.871, "C155": 1.896, "Cl284": 2.056}, "bond_angles_degrees": [94.1, 107.3, 108.4, 113.7, 113.9, 119.0]}]}, "near_atoms_in_HSE06_angstrom": {"start": {"H285": [-1.33, -0.85, -0.07], "H283": [0.86, -0.5, -1.06], "O264": [2.06, -0.92, 0.69], "O277": [-2.04, 0.31, -0.92], "Cl284": [-0.79, -1.93, 0.46], "O236": [1.62, 1.43, 1.67], "Si220": [2.63, 0.59, 0.71], "Si171": [0.97, -0.59, -2.5], "Si179": [-1.98, 0.16, -2.57], "Si211": [1.98, -2.53, 0.71], "O241": [2.86, 1.29, -0.75], "C153": [-0.76, -1.13, -3.08], "O229": [-2.83, 1.25, 1.3], "Si194": [-3.11, 1.36, -0.26], "C156": [1.41, 1.13, -3.11], "O247": [-2.69, -1.15, 2.44], "O281": [1.15, -3.09, 1.99], "O226": [1.65, -3.23, -0.73], "O221": [-0.39, 2.36, 3.27], "Si174": [3.09, 1.55, -2.36], "C155": [2.32, -1.81, -3.04], "H182": [-2.96, -3.29, -0.2], "Si168": [1.8, -3.48, -2.35], "Si138": [-0.73, -1.11, -4.99], "Si141": [1.43, 1.13, -4.98], "O231": [0.61, -0.98, 5.39], "Si140": [2.3, -1.82, -4.94]}, "top, those over 0.1 Å from the start": {"H285": [0.0, 0.0, 0.0], "H283": [0.08, 0.73, -0.1], "O264": [2.01, -0.92, 0.45], "O277": [-2.15, 0.3, -0.93], "Cl284": [-0.52, -2.3, -0.21], "Si171": [0.96, -0.63, -2.71], "O247": [-2.61, -1.18, 2.33], "O226": [1.95, -3.42, -0.73], "H182": [-3.13, -3.31, -0.16]}, "end, those over 0.1 Å from the start": {"H285": [0.23, -0.61, 3.09], "H283": [-0.1, -0.57, 2.43], "O264": [2.37, -1.02, 0.93], "O277": [-2.22, 0.27, -0.96], "Cl284": [0.32, -0.47, -0.56], "Si220": [2.72, 0.56, 0.76], "Si211": [2.07, -2.6, 0.75], "O247": [-2.6, -1.18, 2.3], "H182": [-2.88, -3.21, -0.19]}}, "other_routes_in_r²SCAN": ["Its top lies 0.20 eV over the given one's."], "run_times": ["r²SCAN relaxation in our DFT code (282 atoms): 48 s on 16 vCPUs (AMD EPYC).", "r²SCAN single point with a search for lower states in our DFT code, 5 runs (282 to 284 atoms): 100 to 271 s each on 16 vCPUs (AMD EPYC, AMD EPYC 9R45, Intel Xeon, Intel Xeon Platinum 8488C).", "sketches of the reaction's routes from a model of springs: 6 s on 2 vCPUs (AMD EPYC).", "searches for saddles and their ends with a learned potential, and not DFT (284 atoms): 19 s on one shared H100.", "r²SCAN single point in our DFT code, 2 runs (284 atoms): 40 to 74 s each on 16 vCPUs (AMD EPYC 9755, Intel Xeon).", "r²SCAN relaxation of a reaction's end in our DFT code, 5 runs (282 to 284 atoms): 94 to 315 s each on 16 vCPUs (AMD EPYC, AMD EPYC 9755, Intel Xeon).", "search of the reaction's routes with the learned potential PET-MAD (284 atoms): 1,437 s on 16 vCPUs (AMD EPYC).", "r²SCAN elastic band in our DFT code, 2 runs (284 atoms): 1,786 to 3,168 s each on 16 vCPUs (Intel Xeon).", "HSE06 relaxation in our DFT code (282 atoms): 221 s on 16 vCPUs (AMD EPYC).", "HSE06 single point with a search for lower states in our DFT code (282 atoms): 29 s on one H200.", "HSE06 relaxation of a reaction's end in our DFT code (284 atoms): 420 s on 16 vCPUs (Intel Xeon).", "HSE06 relaxation of a reaction's end in our DFT code, 2 runs (282 to 284 atoms): 15 s each on one H100.", "HSE06 elastic band in our DFT code (284 atoms): 143 s on one H100.", "HSE06 single point with a search for lower states in our DFT code, 4 runs (282 to 284 atoms): 32 s each on one H100.", "HISS single point with a search for lower states in our DFT code, 4 runs (282 to 284 atoms): 46 to 49 s each on one H100.", "HISS single point with a search for lower states in our DFT code (282 atoms): 53 s on one H200.", "RPBE single point with a search for lower states in our DFT code, 5 runs (282 to 284 atoms): 77 to 181 s each on 16 vCPUs (AMD EPYC, AMD EPYC 9755, Intel Xeon).", "r²SCAN+rVV10 single point with a search for lower states in our DFT code, 5 runs (282 to 284 atoms): 80 to 348 s each on 16 vCPUs (AMD EPYC, AMD EPYC 9755, Intel Xeon).", "r²SCAN displacements of hydrogen in our DFT code, 3 runs (284 atoms): 264 to 492 s each on 16 vCPUs (AMD EPYC, Intel Xeon)."]}